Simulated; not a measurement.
{"formula": "CaLaON", "space_group": "R3m", "property": "orbital make-up of the electronic states", "method": {"name": "r²SCAN, with Löwdin's projections of the states", "program": "our DFT code", "known_error": "In our tests on 61 crystals, our DFT code and VASP agreed within 0.05 eV on a centre and 1 point on a share nine times in ten, but another choice of orbitals often changes a share by 10 to 60% of itself, and typically moves a centre by 0.1 eV, or by 0.3 for an early metal's d and 0.7 for a metal's p."}, "notes": ["Our DFT code projects the states on free atoms' orbitals, made orthogonal by Löwdin's method, and our own script averages over energy, so counts and shares are approximate.", "A shell's centre is the mean energy of the middle 80% of its filled states, over all its element's atoms, and its marks are the means around their 10% and 90% points. Its count includes its share of the bonds, so a formally empty shell has one too.", "What a shell has below the lowest energy that is counted, as in the 2s bands of N, O and F, is left out, so its count can be short.", "Energies are from the valence-band top, and states are counted down to −12 eV. A shell may have gaps between its marks, so its centre is a mean and needn't be a level. Weight in a distant band can pull a mark far out, and the centre too.", "The shares of the highest filled and the lowest empty state are means over any states that are degenerate with them. Those within 0.3 eV can differ, since a flatter band nearby can outweigh that state.", "The rest of the states lies in shells that aren't named, such as most elements' outer s, or in no orbital, as between the atoms. Most metals' empty p shells aren't projected on, so their neighbours' counts and shares take in part of that weight.", "The empty d shell of Ca is projected on for the shares, and not for the counts.", "The d shells of Ca and La are wide enough to take in part of the neighbours' states, so their weight in the filled states can be too high.", "The f shell of La is empty in the free atom, so its count is mixed in from other states, and its weight in the filled states depends much on the projection.", "r²SCAN puts the empty f levels of La too low, so their share of the lowest empty states can be too high.", "The remaining notes are on the crystal's structure and ground state.", "The gap in r²SCAN is typically 20 to 30% too narrow, by our tests."], "values": {"filled_shells": {"La 5d": {"electrons_per_atom": 1.6, "centre_eV": -1.64, "lower_mark_eV": -7.2, "upper_mark_eV": -0.2}, "La 4f": {"electrons_per_atom": 0.2, "centre_eV": -0.87, "lower_mark_eV": -4.5, "upper_mark_eV": -0.1}, "O 2p": {"electrons_per_atom": 5.1, "centre_eV": -2.37, "lower_mark_eV": -2.8, "upper_mark_eV": -1.4}, "N 2p": {"electrons_per_atom": 4.2, "centre_eV": -0.43, "lower_mark_eV": -1.5, "upper_mark_eV": -0.1}}, "shares_within_0.3_eV_of_the_valence_band_top_percent": {"N 2p": 67, "La 5d": 9, "Ca 3d": 8, "O 2p": 7, "La 4f": 3, "the rest": 7}, "shares_within_0.3_eV_of_the_conduction_band_bottom_percent": {"La 5d": 49, "Ca 3d": 35, "N 2p": 8, "La 4f": 4, "O 2p": 1, "the rest": 2}, "shares_of_the_highest_filled_state_percent": {"N 2p": 68, "Ca 3d": 12, "O 2p": 7, "La 4f": 2, "La 5d": 2, "the rest": 9}, "shares_of_the_lowest_empty_state_percent": {"La 5d": 49, "Ca 3d": 37, "N 2p": 9, "La 4f": 3, "the rest": 2}}, "structure": {"cell": {"a": 3.627, "c": 17.436}, "sites": [["Ca", "3a", 0, 0, 0], ["La", "3a", 0, 0, 0.4957], ["O", "3a", 0, 0, 0.2551], ["N", "3a", 0, 0, 0.7559]], "relaxed_in": "r²SCAN", "starting_structure": "a calculated one from the Alexandria database"}, "ground_state": {"method": "r²SCAN", "program": "our DFT code", "energy_above_hull_meV_per_atom": 71, "magnetic_order": "none"}, "run_times": {"this_property": ["Our DFT code, r²SCAN single point with density of states, 2 runs (4 atoms, 8×8×8 k-mesh, 18×18×18 k-mesh for the density of states): 31 to 34 s each on 4 vCPUs (AMD EPYC).", "Of these, the runs added for the analysis of the shells (methods run: r²SCAN) used 2.3 vCPU-minutes.", "Of these, the runs added for the analysis of the band edges (methods run: r²SCAN) used 2.1 vCPU-minutes.", "A calculation may also rest on runs that weren't added for it."]}}